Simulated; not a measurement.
{"formula": "Cd2SiAs4", "space_group": "Pnma", "property": "point defect", "of": {"defect": "Te on As's site", "site": ["As", "4c", 0.1049, 0.25, 0.9625]}, "method": {"name": "DD-RSH-CAM supercell at one k-point, with the atoms held where r²SCAN left them after a search in PBEsol, and corrected for its size", "program": "VASP 6.6.1, with our DFT code for the band gap and the permittivities, and pydefect 0.10.1 for the correction", "known_error": "Seventeen donors' levels were 0.19 eV from measured ones on average, but the six deeper than 0.1 eV were 0.4 off and the worst 1.7."}, "notes": ["Charges from +1 to −1 were calculated, in a supercell of 56 atoms whose images lie 10.4 Å apart. There, at one mean-value k-point, away from Γ, VASP relaxed twelve defect structures with PBEsol, and then, with r²SCAN, the best at each charge that the defect held. A relaxation stops, often at its first step in the second functional, once it is predicted to gain under 4 meV more in the first or 8 meV in the second, and that gain is counted. One that runs out of steps may have up to 50 meV left. The size correction (after Kumagai and Oba) uses a static permittivity of 15.3 to 17.7 by axis. Of three sites it is on the one that is lowest at a charge of +1, by 0.25 and 0.49 eV in PBEsol. Its other charges were started only there, and on another site its levels may differ.", "Only the nearest neighbours are listed, so longer bonds may be left out.", "A shallow level's depth isn't the hybrid's own, since the model takes its mass and permittivity from the study in r²SCAN."], "caution": "Some of these results are doubtful; see the notes after them.", "structure": {"cell": {"a": 7.279, "b": 7.362, "c": 12.652}, "sites": [["Cd", "8d", 0.0986, 0.0158, 0.13], ["Si", "4c", 0.4187, 0.25, 0.9195], ["As", "4c", 0.1049, 0.25, 0.9625], ["As", "4c", 0.1099, 0.25, 0.4264], ["As", "8d", 0.0389, -0.005, 0.673]], "relaxed_in": "r²SCAN", "starting_structure": "a guess, made by putting other elements into another crystal's structure, and relaxing or resizing it with learned potentials"}, "values": {"host_band_gap_eV": 0.77, "stable_charges": [1, 0], "further_charges_may_be_stable": true, "transition_levels": [{"charges": "+1/0", "above_valence_band_eV": 0.76, "below_conduction_band_eV": 0.02, "kind": "shallow donor"}]}, "ground_state": {"method": "r²SCAN", "program": "our DFT code", "energy_above_hull_meV_per_atom": 6, "magnetic_order": "none"}, "notes_on_the_results": {"notes": ["VASP then ran DD-RSH-CAM on two of the defect's structures and on the perfect cell, with the atoms held. Those are the states that were stable in r²SCAN or might become so, and the hybrid hasn't tested any other charge. The valence-band top is the perfect cell's highest level, moved by r²SCAN's step from its k-point to the true top, and the gap of 0.8 eV is DD-RSH-CAM's by our DFT code. DD-RSH-CAM's share of exact exchange falls from 100% at short range to 8% at long range, which is the inverse of the crystal's electronic permittivity, and is half way between at 0.4 Å.", "As the Fermi level rises through the gap, the defect's charge goes from +1 to 0. (+1/0) is shallow: no deeper state of its electron was found, and a hydrogen-like model with a calculated band mass of 0.32 free-electron masses binds it by roughly 0.016 eV. No negative state was found to be stable in the gap.", "Counting from the valence-band top, the study from r²SCAN's energies, in HSE06's gap of 0.8 eV, has (+1/0) shallow, about 0.016 eV from the conduction-band bottom by a hydrogen-like model.", "At a charge of +1, it has 1 Si at 2.56 Å and 4 Cd at 2.93 to 2.95 Å, where As had 1 Si at 2.35 Å and 4 Cd at 2.73 Å.", "In DD-RSH-CAM some of the charge is in a band at a charge of 0, so that state is left out.", "At a charge of −1 the extra electrons spread widely from each of the search's usual starting structures that settled in PBEsol, whose conduction band lies too low. So four distorted starting structures were relaxed again at a k-point where that band lies 0.40 eV higher. None gave a settled structure with those electrons localised in the gap. A DX centre isn't ruled out.", "These further numbers aren't settled. A state at a charge of 0 isn't counted, since some of the charge is in a band. If it is counted, then by DD-RSH-CAM's own states, at +1 and 0, (+1/0) lies 0.04 eV below the conduction-band bottom. The energy of so spread an electron depends on the cell. At its one k-point, the perfect crystal's lowest empty level lies 0.24 eV above the conduction-band bottom, and the electron gains up to 0.14 eV by exchange with itself.", "The remaining notes are on the crystal's structure and ground state.", "At its size, the gap in r²SCAN is typically 20 to 40% too narrow, by our tests, and can be under half the real one."]}, "run_times": {"this_property": ["Our DFT code, r²SCAN DFPT permittivity and Born charges with their ground state (28 atoms, 36 k-points, 144-point k-mesh for the density and further k-points of its own for the field's response): 8.9 min on 16 vCPUs (AMD EPYC).", "Our DFT code, RPA@r²SCAN dielectric matrix at one q-point with its ground state (28 atoms, 2 k-points, 2,828 empty bands, 100 eV screening cutoff): 5.4 min on 16 vCPUs (Intel Xeon).", "Our DFT code, DD-RSH-CAM single point (28 atoms, 24 k-points): 6.6 min on 32 vCPUs (Intel Xeon).", "Our DFT code, DD-RSH-CAM's screened stand-in single point with band energies (28 atoms, 24 k-points, bands at 4 k-points): 7.2 min on 32 vCPUs (Intel Xeon).", "Our DFT code, r²SCAN single point (28 atoms, 18 k-points): 19 s on 4 vCPUs (Intel Xeon).", "Our DFT code, HSE06 single point with band energies (28 atoms, 24 k-points, bands at 4 k-points): 5.4 min on 32 vCPUs (Intel Xeon).", "Our DFT code, r²SCAN single point with band energies (28 atoms, 32 k-points, bands at 4 k-points): 17 s on 16 vCPUs (Intel Xeon).", "Our DFT code, r²SCAN DFPT Γ-point phonons, permittivity and Born charges with their ground state (28 atoms, 36 k-points, 144-point k-mesh for the density and further k-points of its own for the field's response): 10 min on 16 vCPUs (Intel Xeon).", "pydefect, finite-size charge corrections, 12 runs: 2 to 3 s each on 4 vCPUs (AMD EPYC), summing to 30 s.", "Its runs, timed or not, include those on the perfect crystal, and the semilocal search for the defect's structures."]}}